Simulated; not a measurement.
{"formula": "K2Mn(SO4)F3", "space_group": "Pbcn", "property": "band gap and magnetic moments under pressure", "method": {"name": "r²SCAN+U (U = 1.7 eV on Mn), from cells of slightly less and more volume with the shape and atoms relaxed, at 0 K", "program": "dft", "known_error": "In our tests of r²SCAN on nine mostly stiff crystals without moments, the gap's dE/d ln V was on average 1.0 eV from the measured one and its dE/dP 7 meV per GPa, though a soft crystal's error per GPa can be many times that, and those tests say nothing of a magnet's slopes."}, "notes": ["The remaining notes are on the crystal's structure and ground state.", "In our tests on oxides, the gap in r²SCAN with a U missed measured ones by 0.5 eV on average, and was about as often too wide as too narrow.", "r²SCAN+U can choose the wrong magnetic order, or give one to a crystal that really has none."], "caution": "Some of these results are doubtful; see the notes after them.", "structure": {"cell": {"a": 10.744, "b": 8.431, "c": 7.282}, "sites": [["K", "8d", 0.1905, 0.3261, 0.1924], ["Mn", "4a", 0, 0, 0], ["S", "4c", 0, 0.6898, 0.25], ["O", "8d", 0.0617, 0.2046, 0.6095], ["O", "8d", 0.0976, 0.4044, 0.8363], ["F", "4c", 0, 0.1159, 0.25], ["F", "8d", 0.1625, 0.058, 0.9734]], "relaxed_in": "r²SCAN+U (U = 1.7 eV on Mn)", "starting_structure": "a measured one from the Crystallography Open Database"}, "values": {"gap_slope_with_pressure_meV_per_GPa": -6.1, "gap_slope_with_log_volume_eV": 0.21, "least_direct_gap_slope_with_log_volume_eV": 0.18, "log_moment_slope_with_log_volume": 0.07, "hydrostatic_bulk_modulus_GPa": 34.5}, "ground_state": {"method": "r²SCAN+U", "program": "dft", "energy_above_hull_meV_per_atom": 0, "band_gap_eV": 1.98, "magnetic_order": "antiferromagnetic"}, "notes_on_the_results": {"notes": ["With 2% less and more volume (steps of 0.02 in ln V), and the shape and atoms relaxed, in the same magnetic order, the pressure changes by +0.73 and −0.65 GPa, which is a bulk modulus of 34.5 GPa. Each 1% of volume changes a by 0.35%, b by 0.29% and c by 0.36%.", "The r²SCAN+U gap changes by −4 meV when squeezed and by +4 meV when stretched, so dE/d ln V is 0.21 eV and dE/dP is −6.1 meV per GPa.", "The least direct gap changes by −3 meV when squeezed and by +4 meV when stretched, so its dE/d ln V is 0.18 eV and its dE/dP is −5.1 meV per GPa.", "The integral of the spin density's size, which is 0.37 μB per atom, changes by −0.14% when squeezed and by +0.14% when stretched, so d ln m/d ln V is 0.07.", "In this method a strain lowers the structure's energy, so it is mechanically unstable, and these results are for it with its symmetry kept.", "A slope of under 1 eV in the volume is within the method's error, so even its sign is unsure."]}, "run_times": {"this_property": ["r²SCAN+U relaxation in a fixed cell, 6 runs (44 atoms, 72 k-points, spin-polarised): from 83 s (2 steps) to 4.5 min (5 steps) on 16 vCPUs (Intel Xeon), summing to 17 min.", "r²SCAN+U single point with band energies, 3 runs (44 atoms, 72 k-points, bands at 54 k-points, spin-polarised): 2.2 to 2.4 min each on 16 vCPUs (Intel Xeon), summing to 7.0 min.", "Together these used 6.5 vCPU-hours."]}}